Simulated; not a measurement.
{"formula": "TlGdP2Se6", "space_group": "P2_1", "property": "electric field gradients and quadrupole couplings", "method": {"name": "r²SCAN+rVV10", "program": "dft", "known_error": "In our tests on 74 crystals, none a known magnet or with a U, 83 quadrupole couplings lay typically 10% from the measured ones, but small ones can be far off, and in four salts with nearly degenerate d orbitals Fe's Mössbauer splittings were mostly 1.6 to 3 times too large."}, "notes": ["The gradients are for atoms at rest. Vzz is the tensor's principal value of largest size. A coupling is the size of eQVzz/h, for the isotope's tabulated quadrupole moment Q (Stone, IAEA, INDC(NDS)-0833, 2021). A site's number counts its element's sites in the structure's order.", "Spin–orbit coupling is left out, which can move the gradients at and beside Tl and Gd. In our tests it moved some heavy elements' by next to nothing, and Bi's in Bi₂Se₃ by over half.", "The gradient at Gd is less sure than the known error says: in our tests on three metals, Gd's was 0.4 to 1.6 times the measured one.", "We haven't compared a gradient at Tl with measurement, so the known error doesn't cover it.", "The gradients are those of the magnetic state, whose order, uneven filling of the orbitals or slight distortion can give a site a gradient or an asymmetry that the structure's symmetry forbids. Where it makes a site's atoms differ, the largest is given. An NQR line leaves out the hyperfine field of that order, which would split it.", "The remaining notes are on the crystal's structure and ground state.", "The gap in r²SCAN+rVV10 is typically 20 to 30% too narrow, by our tests.", "r²SCAN+rVV10 can choose the wrong magnetic order, or give one to a crystal that really has none."], "caution": "Some of these results are doubtful; see the notes after them.", "values": {"sites": {"Tl": {"Vzz_1e21_V_per_m2": 4.89, "asymmetry": 0.21}, "Gd": {"Vzz_1e21_V_per_m2": -5.89, "asymmetry": 0.88, "Vzz_axis": "at 82° to its shortest bond (to Se)", "isotope": "155Gd", "quadrupole_coupling_size_MHz": 181, "highest_NQR_line_MHz": 102}, "P1": {"Vzz_1e21_V_per_m2": -1.54, "asymmetry": 0.88}, "P2": {"Vzz_1e21_V_per_m2": 1.57, "asymmetry": 0.93}, "Se1": {"Vzz_1e21_V_per_m2": 44.3, "asymmetry": 0.22}, "Se2": {"Vzz_1e21_V_per_m2": 43.0, "asymmetry": 0.17}, "Se3": {"Vzz_1e21_V_per_m2": 43.1, "asymmetry": 0.24}, "Se4": {"Vzz_1e21_V_per_m2": 44.8, "asymmetry": 0.2}, "Se5": {"Vzz_1e21_V_per_m2": 42.6, "asymmetry": 0.13}, "Se6": {"Vzz_1e21_V_per_m2": 41.9, "asymmetry": 0.02}}}, "structure": {"cell": {"a": 6.781, "b": 7.578, "c": 10.146, "beta": 90.79}, "sites": [["Tl", "2a", 0.1849, 0, 0.492], ["Gd", "2a", 0.2867, 0.7791, 0.9979], ["P", "2a", 0.187, 0.2869, 0.8218], ["P", "2a", 0.3113, 0.5064, 0.7], ["Se", "2a", 0.0901, 0.692, 0.261], ["Se", "2a", 0.098, 0.7161, 0.7286], ["Se", "2a", 0.132, 0.41, 0.0167], ["Se", "2a", 0.3499, 0.411, 0.5042], ["Se", "2a", 0.4246, 0.0873, 0.8253], ["Se", "2a", 0.4272, 0.0878, 0.1782]], "relaxed_in": "r²SCAN+rVV10", "starting_structure": "a guess, made by putting other elements into another crystal's structure, and relaxing or resizing it with learned potentials"}, "ground_state": {"method": "r²SCAN+rVV10", "program": "dft", "energy_above_hull_meV_per_atom": 0, "magnetic_order": "ferromagnetic", "kind_of_order_is_decided_in_this_method": false}, "notes_on_the_results": {"notes": ["Where the asymmetry is near 1, Vzz's sign and axis say little.", "The remaining notes are on the crystal's structure and ground state.", "The magnetic order is undecided, since the lowest states are too close to rank with confidence."]}, "run_times": {"this_property": ["r²SCAN+rVV10 single point with electric field gradients (20 atoms, 72 k-points, spin-polarised): 82 s on 16 vCPUs (AMD EPYC)."]}}